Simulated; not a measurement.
{"formula": "Li3PaV2Te6", "space_group": "C2/m", "property": "refractive index and optical absorption", "method": {"name": "r²SCAN+rVV10 by independent particles, moved to HSE06's gap, without excitons, local fields, phonons or spin–orbit coupling", "program": "dft", "known_error": "We have no test on magnets, and in our tests on 54 other crystals with direct gaps over 1.2 eV, it missed the refractive index measured below the gap by 3% on average."}, "notes": ["Spin–orbit coupling, which is left out, narrows the band gap by an estimated 0.15 eV, and may move the onsets by as much.", "HSE06 can open a false gap in a magnetic chalcogenide, pnictide or intermetallic compound of V, Cr, Fe, Co or Ni that is really a metal, or make a real gap far too wide: in one of our tests three times the measured one.", "The onsets share the error of HSE06's gap. In our tests on 44 magnetic insulators of 3d metals, HSE06 missed the measured gap, mostly an edge of absorption, by 0.7 eV on average, and was usually too wide.", "Coordinates of k are in the reciprocal axes of the conventional cell.", "The remaining notes are on the crystal's structure and ground state.", "Few compounds of Pa have been made, so a missing competing phase is likelier than usual.", "Without a U, the gap in r²SCAN+rVV10 of a compound with moments on an open d shell can be several times too narrow.", "With spin–orbit coupling a gap in r²SCAN+rVV10 is usually too narrow, so it needn't be nearer the real one than the gap without.", "r²SCAN+rVV10 can choose the wrong magnetic order, or give one to a crystal that really has none."], "values": {"refractive_index_at_long_wavelengths": 2.93, "electronic_permittivity": 8.57, "refractive_index_at_589_nm": 3.64, "refractive_index_at_589_nm_by_polarisation": {"perpendicular to the ab plane": 3.17, "along b": 3.85, "along a": 3.85}, "birefringence_at_long_wavelengths": 0.285, "birefringence_at_589_nm": 0.684, "abbe_number": null, "onset_of_direct_absorption_at_1_per_μm_eV": 2.05, "onset_above_band_gap_eV": 0.14, "onset_of_direct_absorption_at_10_per_μm_eV": 2.23, "direct_absorption_at_589_nm_per_μm": 2.1, "efficiency_of_an_ideal_solar_cell_0.5_μm_thick_by_direct_absorption_percent": 19.8}, "structure": {"cell": {"a": 7.033, "b": 12.168, "c": 7.429, "beta": 108.36}, "sites": [["Li", "2a", 0, 0, 0], ["Li", "4g", 0, 0.34, 0], ["Pa", "2d", 0, 0.5, 0.5], ["V", "4h", 0, 0.1672, 0.5], ["Te", "4i", 0.231, 0, 0.7425], ["Te", "8j", 0.2445, 0.1746, 0.2567]], "relaxed_in": "r²SCAN+rVV10", "starting_structure": "a calculated one from the Alexandria database"}, "ground_state": {"method": "r²SCAN+rVV10", "program": "dft", "energy_above_hull_meV_per_atom": 0, "magnetic_order": "antiferromagnetic", "kind_of_order_is_decided_in_this_method": false}, "notes_on_the_results": {"notes": ["Every transition is moved up by 1.03 eV, which makes the least direct gap 2.00 eV, as in HSE06. The band gap in HSE06 is 1.91 eV, and without phonons nothing is absorbed between the two.", "The transition across r²SCAN+rVV10's least direct gap, at the zone-boundary point k = (0, 1, 0), is forbidden or nearly so: its Kane energy 2|p|²/m is under 0.01 eV. The first transition at that point whose mean Kane energy is 1 eV or more lies 2.30 eV higher.", "The polarisations' onsets lie close together: their spread, from where one reaches 1 per μm to where all do, is 0.01 eV.", "Up to 9 eV, the mean ε₂, smoothed by 0.1 eV, has 5 peaks, of which the lowest in energy and the most prominent are 6.6 at 2.4 eV, 9.8 at 3.5 eV, 9.2 at 5.3 eV and 9.8 at 7.2 eV.", "Light of 589 nm lies above the direct gap, so the index there is the real part of a complex one, which we haven't tested and which can change fast with the wavelength. The mean index doesn't rise from 656 nm to 486, where it is 3.35 and 3.00, so it has no Abbe number.", "Sunlight (AM1.5G) offers 16.7 mA/cm² above the band gap of 1.91 eV, of which a film 500 nm thick on a mirror, with no reflection at its front, absorbs 13.4 by direct transitions. With only the radiative loss of a perfect absorber with that gap, a film's efficiency would be 19.8%. That is as uncertain as the absorption near the edge.", "The shift exceeds the gap that it corrects, so the strength of the absorption near the edge is uncertain. Where that absorption is strong, the index is uncertain too, even at long wavelengths. In a magnet one shift for all transitions is crude, and those within an ion's own shell, which colour many such crystals, are missing. If p, d or f levels of Pa and Te form a band edge, spin–orbit coupling mixes them, which can brighten a weak or forbidden transition, though not one that parity forbids. r²SCAN+rVV10 misplaces the f levels of Pa, so the transitions from or to them are unreliable."]}, "run_times": {"this_property": ["HSE06 single point with band energies (12 atoms, 3×3×3 k-mesh, bands at 9 k-points, spin-polarised): 8.0 min on 16 vCPUs (Intel Xeon).", "r²SCAN+rVV10 single point with independent-particle optics, 2 runs (12 atoms, 162 k-points, spin-polarised): 71 s (1 k-point for the optics, 41 empty bands) and 22 min (78 empty bands, k·p interpolation between the k-points) on 16 vCPUs.", "Together these used 8.4 vCPU-hours."]}}